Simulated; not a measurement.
{"formula": "MnZr2Se4", "space_group": "C2/m", "property": "surface energy and work function", "of": {"face": "(0 0 1)", "termination": "Se, with Zr at 0.32 Å beneath it as cut"}, "method": {"name": "r²SCAN on a slab", "program": "dft", "known_error": "In our r²SCAN tests on four faces of Fe and Ni, work functions were 0.25 to 1.0 eV too low, and Fe's mean surface energy matched measurement; other magnets' are untested."}, "notes": ["The slab was started in the crystal's magnetic order, and no other was tried at the face.", "The surface stress is rough: in our test on one face of a metal, it went from 0.8 to 1.9 N/m with the mesh and the thickness.", "The moments are sizes, for each element's outermost atoms, however deep those lie. Each is within a sphere whose radius is about 0.4 of its atom's shortest bond, so a change in that bond at the face changes the value by that alone.", "The cut breaks 7.5 Zr–Se (2.77 Å) bonds per nm², for the two new faces together.", "The slab is bare and stoichiometric. A learned potential (PET-OMat) chose its cut and starting positions, from which r²SCAN relaxed it. A reconstruction may have been missed, and no other thickness was tried.", "The remaining notes are on the crystal's structure and ground state.", "Without a U, r²SCAN can turn an insulating sulfide or selenide with moments into a metal, as r²SCAN did GaV₄S₈ in our tests, though most such metals had no gap in HSE06 either.", "r²SCAN can give a metal moments that are too large, or that the real one lacks, and can choose the wrong order."], "caution": "Some of these results are doubtful; see the notes after them.", "values": {"surface_energy_J_per_m2": 0.38, "work_function_eV": 4.06, "tensile_surface_stress_averaged_over_directions_N_per_m": 0.4, "outer_atoms_move_out_from_slab_middle_A": {"Se": 0.05}, "moment_within_spheres_of_topmost_atoms_μB": {"Mn": 4.19}, "their_moment_within_spheres_in_the_crystal_μB": {"Mn": 4.16}}, "structure": {"cell": {"a": 14.277, "b": 3.759, "c": 6.527, "beta": 117}, "sites": [["Mn", "2a", 0, 0, 0], ["Zr", "4i", 0.2517, 0, 0.2373], ["Se", "4i", 0.1175, 0, 0.7833], ["Se", "4i", 0.3765, 0, 0.7083]], "relaxed_in": "r²SCAN", "starting_structure": "a calculated one from the Alexandria database", "slab": {"atoms": 14, "thickness_A": 11.6, "surface_cell": {"a": 3.76, "b": 7.38, "gamma": 104.8}}}, "ground_state": {"method": "r²SCAN", "program": "dft", "energy_above_hull_meV_per_atom": 11, "magnetic_order": "antiferromagnetic"}, "notes_on_the_results": {"notes": ["The atoms of so soft a crystal can stay where the learned potential left them, with forces under the limit, so the outer atoms' moves are unsure."]}, "run_times": {"this_property": ["The learned potential PET-OMat, first guess at the structure, which DFT may not use (14 atoms): 9 s on 4 vCPUs (Intel Xeon).", "The learned potential PET-OMat, screening and relaxations of candidate slabs, 3 runs (at most 96 atoms): from 96 s (1 face) to 3.5 min (16 faces) on 16 vCPUs (AMD EPYC), summing to 7.4 min.", "r²SCAN relaxation in a fixed cell (14 atoms, 50 k-points, spin-polarised, cell with vacuum, 6 steps): 2.6 min on 4 vCPUs (AMD EPYC 9R45).", "r²SCAN relaxation in a fixed cell, 2 runs (spin-polarised, cell with vacuum): 91 s (56 atoms, 15 k-points, 5 steps) and 11 min (42 atoms, 20 k-points, 7 steps) on 16 vCPUs.", "r²SCAN relaxation in a fixed cell (42 atoms, 20 k-points, spin-polarised, cell with vacuum, 6 steps): 7 s on one H100 GPU.", "r²SCAN single point (14 atoms, 120 k-points, spin-polarised, cell with vacuum): 4.6 min on 4 vCPUs (Intel Xeon 6975P-C).", "r²SCAN single point, 4 runs (spin-polarised): from 84 s (14 atoms, 720 k-points) to 5.3 min (42 atoms, 45 k-points, cell with vacuum) on 16 vCPUs, summing to 14 min.", "r²SCAN single point, 2 runs (spin-polarised): 6 s (42 atoms, 45 k-points, cell with vacuum) and 9 s (28 atoms, 440 k-points) on one H100 GPU.", "Together these used 9.4 vCPU-hours and 23 s of an H100.", "These runs were for 4 cuts of its faces together."]}}